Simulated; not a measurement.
{"material": "amorphous Ge₃₇Sb₅Se₅₈", "family": "infrared chalcogenide glasses", "design": {"base": "Se", "second": "Sb", "second_percent": 5, "third": "Ge", "third_percent": 37, "fourth": null, "fourth_percent": 0}, "nominal_atomic_percent": {"Ge": 37.0, "Sb": 5.0, "Se": 58.0}, "method": "One cell of this glass, which learned potentials quenched from the melt and DFT then relaxed. One cell's values scatter about the glass's. The melts were cooled under a load, which was chosen to bring six trial glasses near their measured densities. So fast a quench leaves more disorder than a real glass has, and the composition may really crystallise or unmix. VASP then calculated the cells in r²SCAN+rVV10 at one k-point, without spin. A cell counts as relaxed if no force is over 0.15 eV/Å. A learned potential proposes how the ions follow a strain or a field, and directions in which it slides are pinned. That can leave one cell's modulus a fifth too high. The moduli are Voigt's averages, an upper bound. Neighbours are counted within 0.4 Å of the sum of their covalent radii but not across four-membered rings, and their means are over the atoms. The mean bond length averages each kind of bond's median. The formation energy is from the elements' crystals and molecules, whose runs had their own cutoff and k-meshes, with no correction. The electrons' responses are plain r²SCAN's. The spectrum is of independent electrons on a finer mesh, with the empty bands raised by HSE06's shift. Tauc's line is fitted where α is 100,000 to 400,000 per cm. The index is at 1550 nm, from that spectrum alone. The index leaves out the defects' absorption, below the Tauc gap or under 0.25 eV in r²SCAN. A nearly gapless cell's index can be a fifth from the others'.", "check_against_measurements": {"summary": "Against measurements on chalcogenide films and glasses, this method's mean error, and its root-mean-square error in a change, were: density 3% low and 4% (32 cases, and 1 with no value); Young's modulus 14% low and 20% (32 cases); index 7% high and 11% (18 cases); dielectric constant κ 4% high and 24% (8 cases, and 2 with no value); Tauc gap 22% low and 29% (27 cases). Over amorphous materials of all sorts, they were 1% high and 2% for 50 bond lengths, and 1% high and 13% for 53 coordination numbers. Between like materials the Tauc gap did no better than predicting no change. There were too few cases to judge dielectric constant κ. No formation energy or thermal conductivity was compared.", "properties": {"density": {"bar": "met", "least_change_taken_as_resolved": "10%"}, "Young's modulus": {"bar": "missed, with an error in a change of 20%, against a bar of 13% and 44% for predicting no change", "least_change_taken_as_resolved": "22%"}, "refractive index": {"bar": "missed, with an error in a change of 11%, against a bar of 3.5% and 22% for predicting no change", "least_change_taken_as_resolved": "13%"}, "mean bond length": {"bar": "missed, with an error in a change of 2.7% among films, against a bar of 2% and 22% for predicting no change", "least_change_taken_as_resolved": "4%"}, "mean coordination number": {"bar": "missed, with an error in a change of 13% (15% among films), against a bar of 10% and 69% for predicting no change", "least_change_taken_as_resolved": "17%"}}, "failed": {"Tauc gap, between like materials": "an error in a change of 29%, against a bar of 9% and 24% for predicting no change"}}, "atoms_in_the_cell": {"Ge": 37, "Sb": 4, "Se": 58}, "density_g_per_cm3": 4.532, "youngs_modulus_gpa": 18.592, "mean_coordination": 2.747, "mean_bond_length_angstrom": 2.439, "formation_energy_ev_per_atom": -0.173, "static_dielectric_constant": 14.616, "refractive_index": 2.902, "tauc_gap_ev": 1.222, "bulk_modulus_gpa": 15.207, "shear_modulus_gpa": 7.171, "electronic_dielectric_constant": 7.919, "hse06_gap_between_levels_at_gamma_ev": 1.491, "failures": [], "structure_from_the_learned_potential": {"cubic_cell_side_angstrom": 14.134, "positions_angstrom": {"Ge": [[5.716, 0.67, 3.938], [2.566, 7.708, 9.117], [13.23, 0.79, 13.452], [5.315, 0.422, 7.744], [1.416, 8.384, 11.303], [2.074, 0.791, 7.061], [13.568, 6.376, 9.404], [9.78, 0.683, 4.344], [11.819, 11.127, 5.956], [11.3, 7.606, 0.991], [10.227, 6.134, 9.034], [3.51, 13.831, 11.452], [4.798, 1.987, 13.826], [4.046, 5.435, 2.507], [3.12, 11.427, 10.978], [7.951, 9.211, 0.198], [8.643, 13.746, 1.087], [10.803, 13.901, 11.33], [9.857, 13.124, 8.555], [11.837, 4.718, 3.125], [7.065, 6.169, 7.387], [1.308, 10.975, 3.93], [2.369, 4.566, 12.689], [13.082, 13.401, 2.792], [9.631, 9.277, 8.131], [14.044, 4.274, 2.15], [4.242, 9.658, 4.054], [7.115, 11.829, 2.24], [2.264, 8.179, 6.471], [5.864, 12.081, 13.188], [0.771, 6.773, 0.537], [9.246, 4.685, 0.587], [5.767, 3.985, 5.628], [8.637, 12.656, 5.366], [3.012, 1.87, 10.417], [12.932, 1.734, 4.755], [12.927, 7.774, 7.412]], "Sb": [[6.004, 9.32, 10.039], [2.073, 12.14, 0.738], [6.253, 5.65, 13.766], [13.546, 1.123, 9.14]], "Se": [[3.234, 3.687, 0.742], [0.375, 2.088, 2.751], [6.58, 9.425, 2.141], [2.033, 13.127, 3.161], [4.672, 7.122, 10.164], [10.561, 3.166, 1.823], [10.664, 0.876, 13.375], [10.089, 8.074, 10.289], [8.047, 11.262, 13.095], [13.944, 4.723, 13.903], [13.166, 13.565, 11.268], [7.429, 7.677, 12.598], [13.47, 12.569, 0.463], [10.63, 7.14, 6.814], [3.999, 7.39, 4.997], [7.863, 3.692, 13.065], [0.938, 10.715, 11.548], [6.73, 1.779, 6.123], [12.815, 10.113, 7.871], [7.114, 8.57, 7.535], [2.374, 10.615, 6.012], [1.489, 6.074, 2.759], [6.378, 12.217, 4.549], [10.57, 13.162, 2.642], [0.483, 2.439, 6.516], [11.922, 3.955, 5.31], [3.731, 13.745, 5.936], [9.732, 10.422, 5.104], [0.185, 7.287, 5.575], [7.599, 5.873, 1.84], [4.985, 5.081, 7.603], [4.598, 3.227, 11.551], [1.135, 13.404, 8.581], [10.969, 6.915, 3.23], [13.45, 8.613, 0.618], [1.609, 5.506, 9.095], [4.086, 3.487, 4.044], [10.672, 6.093, 13.446], [11.993, 4.61, 9.487], [5.113, 12.856, 1.174], [9.928, 1.131, 9.585], [4.476, 10.232, 12.587], [13.04, 10.827, 3.83], [7.599, 5.453, 5.171], [13.346, 7.563, 11.441], [5.89, 13.804, 11.573], [7.81, 12.485, 7.648], [10.218, 9.678, 0.794], [3.57, 2.35, 8.156], [4.085, 10.778, 8.894], [2.282, 9.529, 2.347], [11.617, 13.335, 6.892], [2.558, 0.466, 13.512], [7.852, 1.326, 2.803], [2.65, 7.302, 13.295], [0.812, 2.636, 10.806], [10.116, 11.761, 10.46], [8.245, 4.902, 9.025]]}}, "structure_relaxed_by_dft": {"cubic_cell_side_angstrom": 14.163, "positions_angstrom": {"Ge": [[5.785, 0.646, 3.944], [2.411, 8.009, 9.037], [13.336, 0.645, 13.34], [5.456, 0.525, 7.767], [1.624, 8.757, 11.407], [2.151, 0.949, 7.051], [13.586, 6.666, 9.551], [9.894, 0.571, 4.016], [12.231, 11.789, 6.059], [11.466, 7.397, 0.991], [10.187, 6.545, 9.226], [3.69, 13.888, 11.273], [4.819, 1.708, 13.927], [4.033, 5.071, 2.355], [3.225, 11.566, 10.705], [7.989, 8.989, 0.34], [8.599, 13.616, 0.919], [10.518, 14.153, 11.443], [9.44, 13.662, 8.717], [11.862, 4.52, 3.323], [7.08, 6.39, 7.394], [1.193, 10.769, 3.553], [2.302, 4.159, 13.073], [12.964, 13.04, 2.554], [9.999, 9.805, 8.34], [14.076, 4.045, 2.432], [4.206, 9.74, 3.962], [7.116, 11.717, 2.18], [2.224, 8.292, 6.438], [5.902, 11.954, 13.102], [0.939, 6.472, 0.717], [9.448, 4.542, 0.556], [5.948, 4.033, 5.685], [8.783, 12.773, 5.357], [3.097, 1.969, 10.426], [12.939, 1.455, 4.949], [12.946, 8.113, 7.612]], "Sb": [[6.083, 9.376, 9.731], [2.091, 11.945, 0.449], [6.332, 5.397, 14.043], [13.489, 1.357, 9.031]], "Se": [[3.102, 3.098, 1.08], [0.095, 1.772, 2.788], [6.731, 9.279, 2.346], [2.003, 12.931, 2.905], [4.589, 7.279, 9.888], [10.808, 3.029, 1.746], [10.723, 0.793, 13.616], [10.064, 8.446, 10.532], [8.087, 11.033, 13.204], [13.902, 4.492, 0.074], [12.842, 13.723, 11.025], [7.201, 7.543, 12.807], [13.524, 12.409, 0.125], [10.626, 7.557, 7.026], [3.936, 7.499, 4.958], [7.994, 3.529, 13.154], [0.977, 11.144, 11.069], [6.921, 1.809, 6.074], [12.647, 10.397, 8.242], [7.136, 8.757, 7.328], [2.225, 10.664, 5.722], [1.566, 5.772, 2.998], [6.506, 12.255, 4.492], [10.394, 12.749, 2.484], [0.582, 2.568, 6.393], [11.675, 3.609, 5.444], [3.804, 13.798, 6.033], [10.034, 10.715, 5.422], [0.027, 7.568, 5.67], [7.889, 5.724, 1.921], [5.049, 5.194, 7.576], [4.618, 3.224, 11.757], [0.99, 13.608, 8.437], [11.001, 6.718, 3.239], [13.679, 8.341, 0.869], [1.533, 5.73, 9.081], [4.312, 3.367, 4.138], [10.767, 6.0, 13.39], [11.931, 4.957, 9.608], [5.064, 12.635, 1.063], [9.375, 1.519, 10.016], [4.383, 10.252, 12.374], [13.037, 10.613, 3.36], [7.74, 5.556, 5.248], [13.513, 7.879, 11.549], [6.069, 13.82, 11.617], [7.61, 12.756, 7.536], [10.295, 9.439, 0.888], [3.603, 2.528, 8.184], [4.262, 10.964, 8.643], [2.433, 9.381, 2.067], [11.296, 13.895, 7.314], [2.636, 0.319, 13.379], [7.891, 1.257, 2.619], [2.859, 6.611, 13.574], [0.87, 2.63, 10.836], [9.566, 12.134, 10.542], [8.192, 5.292, 9.187]]}}, "run_times": ["melt and quench on a learned NEP in LAMMPS, and an anneal on PET-MAD-S 1.6, 6 runs (99 to 101 atoms): 696 to 2,013 s each on 4 vCPUs (AMD EPYC, Intel Xeon).", "r²SCAN+rVV10 relaxation in VASP, 6 runs (99 to 101 atoms): 324 to 1,508 s each on 16 vCPUs (AMD EPYC, Intel Xeon).", "r²SCAN response to a field in VASP, 4 runs (99 to 101 atoms): 1,054 to 2,129 s each on 16 vCPUs (AMD EPYC, Intel Xeon).", "r²SCAN+rVV10 force constants in VASP, 4 runs (99 to 101 atoms): 508 to 758 s each on 16 vCPUs (AMD EPYC).", "r²SCAN+rVV10 elastic constants in VASP, 6 runs (99 to 101 atoms): 630 to 1,256 s each on 16 vCPUs (AMD EPYC, Intel Xeon).", "HSE06 levels in VASP, 4 runs (99 to 101 atoms): 144 to 219 s each on 16 vCPUs (AMD EPYC, Intel Xeon).", "r²SCAN optical spectrum in VASP, 4 runs (99 to 101 atoms): 339 to 449 s each on 16 vCPUs (AMD EPYC, Intel Xeon)."]}